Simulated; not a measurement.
{"formula": "InP3O9", "space_group": "Cc", "property": "electric field gradients and quadrupole couplings", "method": {"name": "r²SCAN", "program": "dft", "known_error": "In our tests on 74 crystals, 83 quadrupole couplings of various elements lay typically 10% from the measured ones, and within 25% four times in five, though small ones can be far off."}, "notes": ["The gradients are for atoms at rest. Vzz is the tensor's principal value of largest size. A coupling is the size of eQVzz/h, for the isotope's tabulated quadrupole moment Q (Stone, IAEA, INDC(NDS)-0833, 2021). A site's number counts its element's sites in the structure's order.", "Spin–orbit coupling is left out, which can move the gradients at and beside In. In our tests it moved some heavy elements' by next to nothing, and Bi's in Bi₂Se₃ by over half.", "The remaining notes are on the crystal's structure and ground state.", "The gap in r²SCAN is typically 20 to 30% too narrow, by our tests."], "caution": "Some of these results are doubtful; see the notes after them.", "structure": {"cell": {"a": 13.593, "b": 19.693, "c": 9.702, "beta": 127.11}, "sites": [["In", "4a", 0, 0.0778, 0], ["In", "4a", 0.0021, 0.4098, 0.0008], ["In", "4a", 0.4817, 0.257, 0.9643], ["P", "4a", 0.1365, 0.1942, 0.3074], ["P", "4a", 0.1373, 0.1367, 0.8175], ["P", "4a", 0.1469, 0.4724, 0.8344], ["P", "4a", 0.2246, 0.3595, 0.7051], ["P", "4a", 0.2523, 0.3091, 0.2565], ["P", "4a", 0.2648, 0.0254, 0.7778], ["P", "4a", 0.3433, 0.1378, 0.6526], ["P", "4a", 0.3475, 0.1992, 0.1485], ["P", "4a", 0.3547, 0.4695, 0.6695], ["O", "4a", 0.0282, 0.2155, 0.2989], ["O", "4a", 0.0413, 0.107, 0.8282], ["O", "4a", 0.0508, 0.4641, 0.8615], ["O", "4a", 0.0944, 0.167, 0.6495], ["O", "4a", 0.1088, 0.1622, 0.1481], ["O", "4a", 0.1313, 0.471, 0.2215], ["O", "4a", 0.132, 0.329, 0.0912], ["O", "4a", 0.1328, 0.3116, 0.5696], ["O", "4a", 0.147, 0.0044, 0.1285], ["O", "4a", 0.1567, 0.4023, 0.7638], ["O", "4a", 0.2159, 0.1919, 0.9655], ["O", "4a", 0.217, 0.143, 0.4634], ["O", "4a", 0.2303, 0.2555, 0.36], ["O", "4a", 0.2409, 0.0817, 0.8727], ["O", "4a", 0.2528, 0.4122, 0.6074], ["O", "4a", 0.2797, 0.4766, 0.0174], ["O", "4a", 0.3281, 0.065, 0.7071], ["O", "4a", 0.3307, 0.2695, 0.2106], ["O", "4a", 0.3344, 0.3625, 0.3815], ["O", "4a", 0.3417, 0.3329, 0.8631], ["O", "4a", 0.3471, 0.1905, 0.7659], ["O", "4a", 0.3599, 0.0193, 0.4206], ["O", "4a", 0.367, 0.1439, 0.2671], ["O", "4a", 0.3852, 0.4991, 0.8325], ["O", "4a", 0.4458, 0.2096, 0.1265], ["O", "4a", 0.4491, 0.1362, 0.6447], ["O", "4a", 0.4613, 0.4444, 0.6776]], "relaxed_in": "r²SCAN", "starting_structure": "a calculated one from the Materials Project"}, "values": {"sites": {"In1": {"Vzz_1e21_V_per_m2": 4.63, "asymmetry": 0.82, "Vzz_axis": "at 83° to its shortest bond (to O)", "isotope": "115In", "quadrupole_coupling_size_MHz": 86.5, "highest_NQR_line_MHz": 13.6}, "In2": {"Vzz_1e21_V_per_m2": 2.28, "asymmetry": 0.8, "Vzz_axis": "towards a neighbouring O", "isotope": "115In", "quadrupole_coupling_size_MHz": 42.6, "highest_NQR_line_MHz": 6.71}, "In3": {"Vzz_1e21_V_per_m2": 1.69, "asymmetry": 0.37, "Vzz_axis": "at 85° to its shortest bond (to O)", "isotope": "115In", "quadrupole_coupling_size_MHz": 31.5, "highest_NQR_line_MHz": 5.19}, "P1": {"Vzz_1e21_V_per_m2": -6.75, "asymmetry": 0.63}, "P2": {"Vzz_1e21_V_per_m2": -6.63, "asymmetry": 0.65}, "P3": {"Vzz_1e21_V_per_m2": -6.73, "asymmetry": 0.52}, "P4": {"Vzz_1e21_V_per_m2": -6.79, "asymmetry": 0.77}, "P5": {"Vzz_1e21_V_per_m2": -6.84, "asymmetry": 0.74}, "P6": {"Vzz_1e21_V_per_m2": -6.71, "asymmetry": 0.79}, "P7": {"Vzz_1e21_V_per_m2": -6.62, "asymmetry": 0.54}, "P8": {"Vzz_1e21_V_per_m2": -6.65, "asymmetry": 0.58}, "P9": {"Vzz_1e21_V_per_m2": -6.55, "asymmetry": 0.68}, "O1": {"Vzz_1e21_V_per_m2": 10.1, "asymmetry": 0.18, "isotope": "17O", "quadrupole_coupling_size_MHz": 6.22, "highest_NQR_line_MHz": 1.85}, "O2": {"Vzz_1e21_V_per_m2": 10.4, "asymmetry": 0.1, "isotope": "17O", "quadrupole_coupling_size_MHz": 6.43, "highest_NQR_line_MHz": 1.93}, "O3": {"Vzz_1e21_V_per_m2": 10.3, "asymmetry": 0.13, "isotope": "17O", "quadrupole_coupling_size_MHz": 6.38, "highest_NQR_line_MHz": 1.91}, "O4": {"Vzz_1e21_V_per_m2": 10.5, "asymmetry": 0.36, "isotope": "17O", "quadrupole_coupling_size_MHz": 6.48, "highest_NQR_line_MHz": 1.9}, "O5": {"Vzz_1e21_V_per_m2": 9.65, "asymmetry": 0.42, "isotope": "17O", "quadrupole_coupling_size_MHz": 5.97, "highest_NQR_line_MHz": 1.73}, "O6": {"Vzz_1e21_V_per_m2": 10.5, "asymmetry": 0.09, "isotope": "17O", "quadrupole_coupling_size_MHz": 6.5, "highest_NQR_line_MHz": 1.95}, "O7": {"Vzz_1e21_V_per_m2": 10.1, "asymmetry": 0.23, "isotope": "17O", "quadrupole_coupling_size_MHz": 6.23, "highest_NQR_line_MHz": 1.85}, "O8": {"Vzz_1e21_V_per_m2": 10.5, "asymmetry": 0.13, "isotope": "17O", "quadrupole_coupling_size_MHz": 6.5, "highest_NQR_line_MHz": 1.94}, "O9": {"Vzz_1e21_V_per_m2": 10.5, "asymmetry": 0.03, "isotope": "17O", "quadrupole_coupling_size_MHz": 6.53, "highest_NQR_line_MHz": 1.96}, "O10": {"Vzz_1e21_V_per_m2": 14.9, "asymmetry": 0.22, "isotope": "17O", "quadrupole_coupling_size_MHz": 9.2, "highest_NQR_line_MHz": 2.73}, "O11": {"Vzz_1e21_V_per_m2": 14.6, "asymmetry": 0.37, "isotope": "17O", "quadrupole_coupling_size_MHz": 9.04, "highest_NQR_line_MHz": 2.64}, "O12": {"Vzz_1e21_V_per_m2": 14.6, "asymmetry": 0.35, "isotope": "17O", "quadrupole_coupling_size_MHz": 9.02, "highest_NQR_line_MHz": 2.64}, "O13": {"Vzz_1e21_V_per_m2": 14.2, "asymmetry": 0.33, "isotope": "17O", "quadrupole_coupling_size_MHz": 8.81, "highest_NQR_line_MHz": 2.59}, "O14": {"Vzz_1e21_V_per_m2": 14.0, "asymmetry": 0.35, "isotope": "17O", "quadrupole_coupling_size_MHz": 8.66, "highest_NQR_line_MHz": 2.54}, "O15": {"Vzz_1e21_V_per_m2": 14.0, "asymmetry": 0.34, "isotope": "17O", "quadrupole_coupling_size_MHz": 8.68, "highest_NQR_line_MHz": 2.55}, "O16": {"Vzz_1e21_V_per_m2": 14.4, "asymmetry": 0.41, "isotope": "17O", "quadrupole_coupling_size_MHz": 8.9, "highest_NQR_line_MHz": 2.59}, "O17": {"Vzz_1e21_V_per_m2": 14.8, "asymmetry": 0.27, "isotope": "17O", "quadrupole_coupling_size_MHz": 9.17, "highest_NQR_line_MHz": 2.71}, "O18": {"Vzz_1e21_V_per_m2": 14.5, "asymmetry": 0.27, "isotope": "17O", "quadrupole_coupling_size_MHz": 8.95, "highest_NQR_line_MHz": 2.65}, "O19": {"Vzz_1e21_V_per_m2": 10.3, "asymmetry": 0.2, "isotope": "17O", "quadrupole_coupling_size_MHz": 6.36, "highest_NQR_line_MHz": 1.89}, "O20": {"Vzz_1e21_V_per_m2": 10.1, "asymmetry": 0.11, "isotope": "17O", "quadrupole_coupling_size_MHz": 6.26, "highest_NQR_line_MHz": 1.87}, "O21": {"Vzz_1e21_V_per_m2": 9.85, "asymmetry": 0.15, "isotope": "17O", "quadrupole_coupling_size_MHz": 6.1, "highest_NQR_line_MHz": 1.82}, "O22": {"Vzz_1e21_V_per_m2": 10.2, "asymmetry": 0.21, "isotope": "17O", "quadrupole_coupling_size_MHz": 6.34, "highest_NQR_line_MHz": 1.89}, "O23": {"Vzz_1e21_V_per_m2": 10.2, "asymmetry": 0.15, "isotope": "17O", "quadrupole_coupling_size_MHz": 6.32, "highest_NQR_line_MHz": 1.89}, "O24": {"Vzz_1e21_V_per_m2": 9.83, "asymmetry": 0.43, "isotope": "17O", "quadrupole_coupling_size_MHz": 6.09, "highest_NQR_line_MHz": 1.77}, "O25": {"Vzz_1e21_V_per_m2": 10.1, "asymmetry": 0.13, "isotope": "17O", "quadrupole_coupling_size_MHz": 6.27, "highest_NQR_line_MHz": 1.87}, "O26": {"Vzz_1e21_V_per_m2": 10.0, "asymmetry": 0.1, "isotope": "17O", "quadrupole_coupling_size_MHz": 6.2, "highest_NQR_line_MHz": 1.86}, "O27": {"Vzz_1e21_V_per_m2": 9.94, "asymmetry": 0.17, "isotope": "17O", "quadrupole_coupling_size_MHz": 6.15, "highest_NQR_line_MHz": 1.83}}}, "ground_state": {"method": "r²SCAN", "program": "dft", "energy_above_hull_meV_per_atom": 0, "magnetic_order": "none"}, "notes_on_the_results": {"notes": ["By Löwdin's projections, In1's p orbital along the axis of Vzz holds 0.35 electrons, and the two across it 0.36 each on average; In2's p orbital along the axis of Vzz holds 0.36 electrons, and the two across it 0.36 each on average; In3's p orbital along the axis of Vzz holds 0.36 electrons, and the two across it 0.36 each on average. These counts move charge from anions to cations, so they compare only between sites with like neighbours, and to about 0.03 electron. In our tests an imbalance of under 0.2 electron followed the gradient poorly.", "Where the asymmetry is near 1, Vzz's sign and axis say little."]}, "run_times": {"this_property": ["r²SCAN single point with electric field gradients (78 atoms, 40 k-points): 58 s on 16 vCPUs (AMD EPYC).", "r²SCAN single point (78 atoms, 40 k-points): 1.9 min on 16 vCPUs (AMD EPYC).", "Together these used 45 vCPU-minutes."]}}